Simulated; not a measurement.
{"step": "Ge–Ge + a free H atom → Ge• + H–Ge, or a bridge of H", "site": "a vacancy of O", "place": "5.1 Å into the amorphous GeO₂ from interface 2, Ge(001) under GeO₂", "stack": "GeO₂ on Ge(001)", "series": ["the reactions of one O vacancy (at O186, a vacancy of O) in a stack of GeO₂ on Ge(001), by the reagent"], "model": "The clean cell has 193 atoms and is 11.4 × 11.4 Å in the plane. It repeats 18 Å of Ge and 11 Å of amorphous GeO₂, with no vacuum. In the plane the Ge has r²SCAN's lattice constant (a = 5.677 Å). The film is one small, fully bonded network of about 3.6 g/cm³, which stands in for the glass. The channel's atoms with one, two and three bonds to O number 4, 4 and 0 at interface 1, and 1, 4 and 3 at interface 2. The cell is one of 48 networks that were annealed by switching bonds under a model of springs, with six H atoms on chosen sorts of site. The learned potential PET-MAD relaxed the lowest, and r²SCAN chose among eight for a low energy, a clean gap, a small field in the channel and a usual density. The cell was aged until 47 anneals and pushes with PET-MAD proposed nothing that r²SCAN put 0.01 eV lower. r²SCAN then relaxed its atoms and its period. A real interface has many local structures, and this is only one.", "method": "Plane-wave PAW DFT in our DFT code, with waves that fade out about a cutoff of 510 eV and end at 561, the one k-point (¼, ¼, ¼) and 0.01 eV of Gaussian smearing. A model of springs sketched routes for this step, with its possible partners and the sides from which they meet. A learned potential followed those, and proposed 4 routes. The meta-GGA r²SCAN took a single point at each one's top, and relaxed the ends of each, with all atoms free in a fixed lattice. It ran a climbing-image nudged elastic band of five inner images on 2 of them, and the one with about the lowest top is given, with a preference for the named bonds and for low ends. The screened hybrid HSE06 then relaxed that route's ends and band again. The values in the double range-separated hybrid HISS and the long-range corrected hybrid LC-ωPBE are single points on HSE06's structures. The values in r²SCAN+rVV10 and the GGA RPBE are single points on r²SCAN's structures. The periodic images of each stage's fitted dipole are removed by this study's own model of layered dielectrics. Every functional's start, top and end were solved with a search for lower electronic states. This is one step at one site of one model, and another mechanism can be lower. The energies have no vibrations, tunnelling or temperature.", "known_errors": "Against 10 measured activation energies of H₂'s reaction with dangling bonds and of the H's loss, with zero-point terms, HSE06 was 0.35 eV off on average (16% of their size). That missed our marks, but beat predicting no change between like cases. The others' mean misses were: HISS 0.36 eV (17%), r²SCAN 0.39 eV (18%). At the Si and Ge of a channel, its barriers counted from H₂ in the gas were on average 0.33 eV too low (21%), and its energies to free an H atom 0.48 eV too high (18%). Some of the measured barriers count from H₂ dissolved in the oxide, which could move that first error by 0.1 eV (6%) either way. Those are all in Si, SiGe, SiC or SiO₂, and no other material's, passivant's or step's energy was checked. In 162 cases drawn at random, a wider search from another seed found a top over 0.1 eV lower in r²SCAN for 11, by up to 1.05 eV (65% of its barrier). In 124 cases, VASP's r²SCAN barrier on the same structures differed by 0.01 eV on average (0.9%). A site alone was relaxed once from the clean stack's structure, with no search for lower forms. ", "notes": ["In HSE06 the start lies under 0.03 eV below the top, and so is hardly a minimum.", "In r²SCAN the start reacted as it relaxed, so it was relaxed again with Ge124–H194 held apart, at about a learned potential's distance. It is no minimum, and energies that count from it depend on that distance.", "In r²SCAN the program warned that the band's barrier is doubtful.", "In r²SCAN an atom over 5 Å away moves by over 0.4 Å between the ends, so the energies may include a change in the stack itself.", "In r²SCAN no point of the path is higher than its start, which stands for the top."], "conventions": "The reaction energy is the end's less the start's. Each is this route's own local minimum, with the reactants or the products side by side, and their lowest form can lie well under it. Atoms keep their numbers in the clean stack, but for added ones and the site's own H, which follow those, and z runs across the layers. Each near atom is given in one periodic image, so a bond may cross the cell's edge. An IAO charge is an atom's charge in our DFT code's intrinsic atomic orbitals.", "bonds_in_HSE06": {"broken": ["Ge124–Ge125"], "formed": ["Ge124–H194"]}, "barrier_eV": {"HSE06": 0.01, "HISS": 0.03, "LC-ωPBE": 0.04, "r²SCAN": 0.0, "r²SCAN+rVV10": 0.0, "RPBE": 0.0}, "reverse_barrier_eV": {"HSE06": 2.28, "HISS": 2.4, "LC-ωPBE": 2.37, "r²SCAN": 2.2, "r²SCAN+rVV10": 2.15, "RPBE": 2.2}, "reaction_energy_eV": {"HSE06": -2.27, "HISS": -2.37, "LC-ωPBE": -2.34, "r²SCAN": -2.2, "r²SCAN+rVV10": -2.15, "RPBE": -2.2}, "eV over the neutral site alone and a free H atom": {"start": {"HSE06": 0.03, "HISS": 0.02, "LC-ωPBE": 0.02, "r²SCAN": -0.12, "r²SCAN+rVV10": -0.2, "RPBE": 0.15}, "top": {"HSE06": 0.04, "HISS": 0.04, "LC-ωPBE": 0.05, "r²SCAN": -0.12, "r²SCAN+rVV10": -0.2, "RPBE": 0.15}, "end": {"HSE06": -2.23, "HISS": -2.35, "LC-ωPBE": -2.32, "r²SCAN": -2.32, "r²SCAN+rVV10": -2.35, "RPBE": -2.05}}, "agreement_of_the_functionals": {"spread_of_the_barrier": "0.04 eV, where HSE06's barrier is 0.01 eV", "all_give_the_reaction_energy_one_sign": true}, "paths": {"HSE06": {"distance_along_it_angstrom": [0.0, 0.55, 1.22, 1.88, 2.53, 3.22, 3.82], "uncorrected_energy_eV": [0.0, 0.01, -0.58, -1.61, -2.06, -2.24, -2.26], "lengths_angstrom": {"Ge124–Ge125": [2.52, 2.53, 2.71, 3.07, 3.28, 3.42, 3.47], "Ge124–H194": [3.01, 2.48, 1.74, 1.54, 1.52, 1.52, 1.52]}}, "r²SCAN": {"distance_along_it_angstrom": [0.0, 0.68, 1.29, 1.99, 2.62, 3.25, 3.86], "uncorrected_energy_eV": [0.0, -0.06, -0.84, -1.7, -2.04, -2.17, -2.2], "lengths_angstrom": {"Ge124–Ge125": [2.54, 2.56, 2.77, 3.13, 3.31, 3.41, 3.47], "Ge124–H194": [3.0, 2.27, 1.65, 1.53, 1.52, 1.52, 1.52]}}}, "hydrogen's_vibrations_in_r²SCAN": {"moving_atoms_with_all_others_held": ["H194"], "harmonic_modes_per_cm": {"start": [110, 179, 276], "top": [110, 179, 276], "end": [666, 757, 2133]}, "zero_point_energy_to_add_eV": {"barrier": {"H": 0.0, "D": 0.0}, "reverse_barrier": {"H": -0.185, "D": -0.131}, "reaction_energy": {"H": 0.185, "D": 0.131}}}, "rates": {"about": "Estimates as (kT/h) exp(−barrier/kT), with any zero-point term above, and with no entropy or tunnelling. They are for atoms that already lie as at that end, so the supply of a reactant isn't in them. A barrier under 0.15 eV has none, nor has a path with no top between its ends, or an end that is held or that lies over a dip. The isotope ratio is from the harmonic partition functions of the modes above. An error of 0.1 eV is a factor of 18 at 125 °C, and of 6 at 400 °C.", "reverse at 125 °C": {"log10_per_second": {"HSE06": -13.6, "HISS": -15.1, "LC-ωPBE": -14.7}, "spread_in_decades": 1.5}, "reverse at 400 °C": {"log10_per_second": {"HSE06": -2.5, "HISS": -3.4, "LC-ωPBE": -3.2}, "spread_in_decades": 0.9}}, "electrons_in_HSE06": {"gap of Ge, eV": 0.67, "start": {"iao_charges": {"H194": 0.02, "Ge124": 1.25, "Ge125": 1.24}, "hirshfeld_spins": {"H194": 0.8}, "localised orbitals over the valence edge of Ge": [{"eV": -2.55, "spin": "down", "filling": 1.0, "largest_shares": {"Ge124": 0.12, "Ge125": 0.12, "O136": 0.08, "O175": 0.07}}]}, "top": {"iao_charges": {"H194": 0.02, "Ge124": 1.24, "Ge125": 1.25}, "hirshfeld_spins": {"H194": 0.72}, "localised orbitals over the valence edge of Ge": [{"eV": -2.1, "spin": "up", "filling": 1.0, "largest_shares": {"H194": 0.12, "Ge125": 0.09, "Ge124": 0.07, "O175": 0.05}}, {"eV": 1.7, "spin": "down", "filling": 0.0, "largest_shares": {"Ge125": 0.14, "H194": 0.13, "Ge124": 0.06, "O136": 0.04}}]}, "end": {"iao_charges": {"H194": -0.12, "Ge124": 1.41, "Ge125": 1.24}, "hirshfeld_spins": {"Ge125": 0.52, "O136": 0.13, "O193": 0.12}, "localised orbitals over the valence edge of Ge": [{"eV": -1.14, "spin": "up", "filling": 1.0, "largest_shares": {"Ge125": 0.41, "O193": 0.12, "O136": 0.12, "O132": 0.06}}, {"eV": 1.15, "spin": "down", "filling": 0.0, "largest_shares": {"Ge125": 0.23, "O136": 0.07, "O193": 0.07}}]}}, "ends_in_HSE06": {"start": [{"atom": "H194", "bonds_angstrom": {}}, {"atom": "Ge124", "bonds_angstrom": {"O172": 1.755, "O151": 1.763, "O175": 1.769, "Ge125": 2.52}, "bond_angles_degrees": [90.9, 100.6, 101.3, 107.2, 111.8, 140.2]}, {"atom": "Ge125", "bonds_angstrom": {"O132": 1.773, "O193": 1.784, "O136": 1.805, "Ge124": 2.52}, "bond_angles_degrees": [75.9, 95.5, 102.3, 105.3, 114.8, 148.1]}], "end": [{"atom": "H194", "bonds_angstrom": {"Ge124": 1.519}}, {"atom": "Ge124", "bonds_angstrom": {"H194": 1.519, "O175": 1.74, "O151": 1.754, "O172": 1.76}, "bond_angles_degrees": [102.2, 105.5, 108.1, 110.0, 114.6, 115.3]}, {"atom": "Ge125", "bonds_angstrom": {"O132": 1.79, "O193": 1.797, "O136": 1.828}, "bond_angles_degrees": [98.7, 104.1, 125.7]}]}, "near_atoms_in_HSE06_angstrom": {"start": {"H194": [0.52, 0.15, -0.05], "Ge124": [-2.18, -0.37, 1.17], "O139": [-1.09, 2.42, -0.7], "O151": [-1.65, 1.07, 2.04], "O183": [-1.2, -0.99, -2.38], "O142": [1.2, 0.66, 2.63], "O185": [1.22, -2.27, -1.58], "O172": [-3.01, 0.36, -0.19], "Ge125": [-0.76, -2.37, 1.72], "Ge108": [-0.17, 1.74, 2.64], "O146": [2.97, 0.12, -1.5], "Ge118": [-2.68, 1.82, -1.07], "Ge121": [-0.37, -2.52, -2.31], "O132": [-0.76, -1.42, 3.22], "Ge122": [2.46, -1.32, -2.35], "O193": [0.85, -3.15, 1.67], "O167": [-1.13, -3.52, -1.08], "O152": [3.36, 1.59, 1.27], "O175": [-3.54, -1.05, 2.08], "O136": [-2.14, -3.5, 1.98], "Ge110": [2.4, -2.95, 2.56], "Ge113": [0.31, -1.69, 4.55], "O191": [1.93, -2.09, 4.02], "Ge109": [-3.63, -2.72, 2.56], "O155": [-0.81, 5.21, 0.24], "O173": [-0.39, -3.09, 5.31]}, "top, those over 0.1 Å from the start": {"H194": [0.0, 0.0, 0.0]}, "end, those over 0.1 Å from the start": {"H194": [-1.3, -0.87, 0.41], "Ge124": [-2.35, -0.13, 1.22], "O139": [-1.29, 2.41, -0.58], "O151": [-1.72, 1.07, 2.32], "O142": [1.16, 0.76, 2.65], "O172": [-3.44, 0.73, 0.14], "Ge125": [-0.5, -3.03, 1.67], "Ge108": [-0.22, 1.83, 2.71], "Ge118": [-2.92, 1.93, -0.99], "O132": [-0.56, -1.65, 2.8], "O193": [1.11, -3.78, 1.99], "O167": [-1.23, -3.53, -1.18], "O175": [-3.45, -1.15, 2.1], "O136": [-2.12, -3.78, 2.06], "Ge110": [2.59, -3.11, 2.71], "Ge113": [0.31, -1.75, 4.31], "Ge109": [-3.52, -2.82, 2.58], "O155": [-0.95, 5.26, 0.15], "O173": [-0.37, -3.16, 5.1]}}, "other_routes_in_r²SCAN": ["Its start had the H atom bonded to the stack, and not free.", "Its top lies 0.06 eV over the given one's."], "run_times": ["r²SCAN relaxation in our DFT code (193 atoms): 119 s on 16 vCPUs (AMD EPYC).", "r²SCAN single point with a search for lower states in our DFT code, 4 runs (192 to 193 atoms): 159 to 1,404 s each on 16 vCPUs (AMD EPYC, Intel Xeon).", "sketches of the reaction's routes from a model of springs: 5 s on 2 vCPUs (AMD EPYC).", "searches for saddles and their ends with a learned potential, and not DFT (193 atoms): 42 s on one shared H100.", "r²SCAN single point in our DFT code, 4 runs (193 atoms): 119 to 386 s each on 16 vCPUs (AMD EPYC, Intel Xeon, Intel Xeon Platinum 8488C).", "r²SCAN relaxation of a reaction's end in our DFT code, 11 runs (192 to 193 atoms): 283 to 1,058 s each on 16 vCPUs (AMD EPYC, Intel Xeon).", "r²SCAN elastic band in our DFT code, 2 runs (193 atoms): 1,056 to 1,682 s each on 32 vCPUs (AMD EPYC, Intel Xeon).", "HSE06 relaxation in our DFT code (193 atoms): 317 s on 32 vCPUs (AMD EPYC).", "HSE06 single point with a search for lower states in our DFT code (193 atoms): 48 s on one H200.", "HSE06 relaxation of a reaction's end in our DFT code, 2 runs (193 atoms): 574 to 1,145 s each on 32 vCPUs (Intel Xeon).", "HSE06 elastic band in our DFT code (193 atoms): 258 s on one H100.", "HSE06 single point with a search for lower states in our DFT code, 4 runs (192 to 193 atoms): 43 to 85 s each on one H100.", "HSE06 relaxation of a reaction's end in our DFT code (192 atoms): 19 s on one H100.", "HISS single point with a search for lower states in our DFT code, 4 runs (192 to 193 atoms): 57 to 100 s each on one H100.", "HISS single point with a search for lower states in our DFT code (193 atoms): 60 s on one H200.", "RPBE single point with a search for lower states in our DFT code, 4 runs (192 to 193 atoms): 150 to 743 s each on 16 vCPUs (AMD EPYC, Intel Xeon).", "r²SCAN+rVV10 single point with a search for lower states in our DFT code, 4 runs (192 to 193 atoms): 243 to 756 s each on 16 vCPUs (AMD EPYC, AMD EPYC 9755, Intel Xeon).", "LC-ωPBE single point with a search for lower states in our DFT code, 4 runs (192 to 193 atoms): 83 to 163 s each on one H100.", "LC-ωPBE single point with a search for lower states in our DFT code (193 atoms): 115 s on one H200.", "r²SCAN displacements of hydrogen in our DFT code, 2 runs (193 atoms): 790 to 797 s each on 16 vCPUs (AMD EPYC 9755)."]}